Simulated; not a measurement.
{"formula": "K3Co2F7", "space_group": "C2", "property": "orbital make-up of the electronic states", "method": {"name": "r²SCAN+U (U = 2.3 eV on Co), with Löwdin's projections of the states", "program": "our DFT code", "known_error": "In our tests on eleven compounds of Cr to Ni, VASP's U, which acts on other orbitals than our DFT code's, gave the d states 1 to 9 points more of the valence edge, in one made the lowest empty state another band's, and moved the d states' centre up by up to 0.4 eV and the anion's p down by up to 0.6 in the five where those were compared, while another choice of orbitals often changes a share by 10 to 60% of itself."}, "notes": ["Our DFT code projects the states on free atoms' orbitals, made orthogonal by Löwdin's method, and our own script averages over energy, so counts and shares are approximate.", "A shell's centre is the mean energy of the middle 80% of its filled states, over all its element's atoms, and its marks are the means around their 10% and 90% points. Its count includes its share of the bonds, so a formally empty shell has one too.", "What a shell has below the lowest energy that is counted, as in the 2s bands of N, O and F, is left out, so its count can be short.", "Energies are from the valence-band top, and states are counted down to −12 eV, or −17 for K 3p. A shell may have gaps between its marks, so its centre is a mean and needn't be a level. Weight in a distant band can pull a mark far out, and the centre too.", "The U lowers the filled states of the shell that it acts on and raises the empty ones, so these figures depend on its size.", "The shares of the highest filled and the lowest empty state are means over any states that are degenerate with them. Those within 0.3 eV can differ, since a flatter band nearby can outweigh that state.", "The rest of the states lies in shells that aren't named, such as most elements' outer s, or in no orbital, as between the atoms. Most metals' empty p shells aren't projected on, so their neighbours' counts and shares take in part of that weight.", "The remaining notes are on the crystal's structure and ground state.", "In our tests on five chlorides and bromides, the gap in r²SCAN with a U was up to 1.5 eV too narrow. We have tested no fluoride, whose gap may be several eV too narrow.", "r²SCAN+U can choose the wrong magnetic order, or give one to a crystal that really has none.", "With a U, an order of the d orbitals can distort a crystal far more than it really does."], "caution": "The crystal's structure or ground state is in some doubt; see the notes after the results.", "values": {"filled_shells": {"K 3p": {"electrons_per_atom": 6.0, "centre_eV": -11.87, "lower_mark_eV": -12.0, "upper_mark_eV": -11.8}, "Co 3d": {"electrons_per_atom": 7.1, "centre_eV": -2.13, "lower_mark_eV": -5.3, "upper_mark_eV": -0.1}, "F 2p": {"electrons_per_atom": 5.8, "centre_eV": -3.62, "lower_mark_eV": -5.4, "upper_mark_eV": -2.1}}, "shares_within_0.3_eV_of_the_valence_band_top_percent": {"Co 3d": 85, "F 2p": 14, "the rest": 1}, "shares_within_0.3_eV_of_the_conduction_band_bottom_percent": {"Co 3d": 96, "F 2p": 3, "the rest": 1}, "shares_of_the_highest_filled_state_percent": {"Co 3d": 83, "F 2p": 16}, "shares_of_the_lowest_empty_state_percent": {"Co 3d": 96, "F 2p": 3, "the rest": 1}}, "structure": {"cell": {"a": 21.519, "b": 4.065, "c": 4.065, "beta": 100.87}, "sites": [["K", "2a", 0, 0, 0], ["K", "4c", 0.1844, 0.0068, 0.1819], ["Co", "4c", 0.0967, 0.5039, 0.5972], ["F", "2b", 0, 0.5075, 0.5], ["F", "4c", 0.0951, 0.0037, 0.5958], ["F", "4c", 0.0951, 0.5034, 0.096], ["F", "4c", 0.1923, 0.5004, 0.6957]], "relaxed_in": "r²SCAN+U (U = 2.3 eV on Co)", "starting_structure": "a calculated one from the Materials Project"}, "ground_state": {"method": "r²SCAN+U", "program": "our DFT code", "energy_above_hull_meV_per_atom": 0, "magnetic_order": "antiferromagnetic"}, "notes_on_the_results": {"notes": ["The highest energy at which K 3p holds most of the states is −11.67 eV, and the next band begins 5.15 eV above that.", "The remaining notes are on the crystal's structure and ground state.", "The crystal's structure is within 0.1 Å of space group I4/mmm.", "The crystal's relaxation began in space group I4/mmm with 12 atoms in the primitive cell, and didn't keep that symmetry.", "The electrons with a U may settle in several states, and this is the lowest that a search found in this cell."]}, "run_times": {"this_property": ["Our DFT code, r²SCAN+U single point with density of states (24 atoms, 75 k-points, 600-point k-mesh for the density of states, spin-polarised): 5.9 min on 16 vCPUs (AMD EPYC)."]}}